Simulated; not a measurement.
{"reaction": "MgCp2 + NH3 → MgCp(NH2) + CpH", "what": "Exchange of Cp in bis(cyclopentadienyl)magnesium with NH3, in the gas", "ligands": {"Cp": "cyclopentadienyl", "NH2": "amido"}, "about": "Each species is calculated as one uncharged molecule in vacuum, in its lowest form found, whatever its form in a real solid, liquid or vapour. Molecules are chosen to fill series, and some have never been made.", "series": ["Exchange of Cp in MCp2 with NH3, in the gas", "Exchange of X in MgX2 with NH3, in the gas", "Exchange of Cp in MgCp2 with a co-reactant, in the gas"], "method": {"program": "The DFT code, in Gaussian basis sets, with all electrons and scalar relativity (X2C).", "structures": "Shapes, conformers and spins were searched with the learned potential OrbMol-v2. The lowest few of each spin were then relaxed in PBE0-D3(BJ), which also gave the harmonic vibrations. That used x2c-TZVPPall on C and H, and the energies' basis on other atoms.", "energies": "Single points on those structures, each with a search for lower electronic states, in x2c-TZVPPall (quadruple zeta from K on) with added diffuse functions, and with no counterpoise correction. Open shells are unrestricted, and so is a singlet where that lowers it. Each species has the spin that is lowest in ωB97M-V, which is the main method. ωB97M(2) is a double hybrid.", "CCSD(T)": "On restricted Hartree–Fock orbitals, in x2c-TZVPPall, plus MP2's change on going to x2c-QZVPPall with added diffuse functions. Hf to Hg instead have cc-pwCVTZ-PP and cc-pwCVQZ-PP, with core potentials. The valence is correlated, with any shells just under it, and the rest is frozen. It isn't extrapolated to a complete basis.", "thermal_terms": "An ideal gas at 1 bar, of rigid rotors with PBE0-D3(BJ)'s unscaled harmonic vibrations. The entropy of modes under about 100 cm⁻¹ is damped by Grimme's formula. Only one conformer counts, so entropies and free energies of floppy molecules are rough. All the methods share these terms, and the spin–orbit shift.", "charges_and_bond_orders": "Intrinsic charges and spin populations come from the DFT code's own form of intrinsic atomic orbitals, and bond orders are Wiberg–Mayer indices in similar orbitals.", "spin_orbit_coupling": "Only degenerate radicals' first-order lowering is counted, from their PBE0 orbitals, or for a free atom from the DFT code's built-in PBE atom."}, "check_against_measurements": "This reaction counts as unchecked, as the check had too few cases like it. On 30 measured exchange enthalpies (nearly all the mean, per ligand, of replacing all of a centre's halides, methyls or hydrides with HF or water), ωB97M-V is off by a mean of 5 kJ/mol (11%), and passes the marks that were set beforehand.", "check_of_the_search": "Of 139 random reactions that were searched again, with 2.5 times the effort and other random starts, 0 of 263 species and 2 of 32 saddles came out over 4 kJ/mol lower. The largest fall in a barrier was 41 kJ/mol (13%). The reaction enthalpies moved by a mean of 0.1 kJ/mol (0.04%). That leaves out 1 whose repeat hadn't ended.", "products_less_reactants": {"enthalpy_at_298_K_kJ_per_mol": {"ωB97M-V": 96.2, "PBE0-D3(BJ)": 103.1, "r²SCAN-D4": 104.6, "ωB97M(2)": 97.5, "CCSD(T)": 94.3}, "agreement": "The 5 values agree on its sign. They span 10 kJ/mol, or 11% of ωB97M-V's.", "its_parts_kJ_per_mol": {"ωB97M-V electronic energy": 101.2, "spin–orbit shift": 0.0, "PBE0-D3(BJ) zero-point energy": -4.1, "heating to 298 K": -0.9}, "PBE0-D3(BJ)_entropy_at_298_K_J_per_mol_K": 62, "ωB97M-V_Gibbs_energy_at_1_bar_kJ_per_mol": {"298 K": 78, "500 K": 64, "700 K": 51}, "D3(BJ)_dispersion's_part_of_PBE0's_value_kJ_per_mol": 7.3}, "barrier": {"path": "One step, in the reactant's spin, in which one molecule of the co-reactant binds to the centre, and passes a hydrogen to the leaving ligand's donor atom. No other mechanism was searched, and one may be faster. Any complex of the two reactants isn't calculated here. Where a Lewis acid meets a base such as NH3 or H2O, the barrier from their complex can be higher by 100 kJ/mol or more.", "search": "It's the lowest found in 24 tries with the learned potential OrbMol-v2, refined in PBE0-D3(BJ). It was followed downhill to both sides in PBE0-D3(BJ) too.", "check_against_measurements": "This kind of step is unchecked, as the check had no such case. A check on 9 measured activation energies (of β-hydride elimination from alkyls of B, Al and Ga, and of the decay of SiH4, Si2H6 and GeH4) missed its marks, as only 5 gave a saddle in PBE0. With ωB97M-V added for such saddles, 9 of the same cases give one, and ωB97M-V is off by a mean of 10 kJ/mol (6.3%), and most on Si2H6, whose saddle lies under its products. Its changes between like molecules are 83% off, and too few are clear for a verdict.", "notes": ["In enthalpy the saddle lies below the separate products, so parting those takes more than this barrier."], "from_the_separate_reactants_to_the_saddle_without_tunnelling": {"enthalpy_at_298_K_kJ_per_mol": {"ωB97M-V": 80.0, "PBE0-D3(BJ)": 75.5, "r²SCAN-D4": 73.3, "ωB97M(2)": 83.0, "CCSD(T)": 81.7}, "agreement": "The 5 values agree on its sign. They span 10 kJ/mol, or 12% of ωB97M-V's.", "its_parts_kJ_per_mol": {"ωB97M-V electronic energy": 87.5, "spin–orbit shift": 0.0, "PBE0-D3(BJ) zero-point energy": -4.7, "heating to 298 K": -2.7}, "PBE0-D3(BJ)_entropy_at_298_K_J_per_mol_K": -126, "ωB97M-V_Gibbs_energy_at_1_bar_kJ_per_mol": {"298 K": 118, "500 K": 144, "700 K": 171}, "D3(BJ)_dispersion's_part_of_PBE0's_value_kJ_per_mol": -13.0}, "saddle_in_PBE0-D3(BJ)": {"imaginary_wavenumber_cm⁻¹": 240, "breaking": [{"bond": "N–H", "length_Å": 1.765, "order": 0.19}, {"bond": "Mg–C", "length_Å": 3.298, "order": 0.0}], "forming": [{"bond": "C–H", "length_Å": 1.179, "order": 0.65}, {"bond": "Mg–N", "length_Å": 1.969, "order": 0.38}], "moving_hydrogen's_intrinsic_charge_e": 0.25, "centre's_intrinsic_charge_e": 1.68, "atoms_Å": "Mg 0.000 0.000 0.000; C -0.362 -0.736 -2.198; C 0.176 0.568 -2.294; C -0.741 1.463 -1.709; C -1.851 0.718 -1.250; C -1.621 -0.642 -1.562; H 0.090 -1.641 -2.579; H 1.129 0.830 -2.729; H -0.614 2.532 -1.620; H -2.736 1.120 -0.779; H -2.296 -1.461 -1.366; C 0.491 -1.391 2.950; C 0.607 -2.405 1.896; C -0.526 -2.390 1.144; C -1.464 -1.448 1.737; C -0.888 -0.904 2.843; H 0.927 -1.573 3.929; H 1.491 -2.996 1.707; H -0.719 -2.992 0.266; H -2.460 -1.245 1.368; H -1.331 -0.163 3.494; N 1.430 0.669 1.176; H 1.077 -0.495 2.455; H 2.391 0.572 0.872; H 1.357 1.612 1.538"}}, "rates": {"method": "Transition-state theory for this one path, with no tunnelling or recrossing, for a free precursor molecule in 100 Pa of the co-reactant. It's capped where the step or its reverse would outrun the collisions of hard spheres 5 Å across. Where the two bind by over about 90 kJ/mol, most of the precursor can be held as their complex, and reacts more slowly than this. It's the forward rate alone, in the high-pressure limit, so a small molecule at a reactor's pressure can be far slower, and a surface far faster. The rates aren't checked against measurements, and an error of 10 kJ/mol changes one 8-fold at 300 °C. The methods share their entropies, whose error can be tenfold too, and isn't in the spread.", "200 °C": {"log10_of_the_rate_per_s": {"ωB97M-V": -5.6, "PBE0-D3(BJ)": -5.1, "r²SCAN-D4": -4.8, "ωB97M(2)": -5.9, "CCSD(T)": -5.7}, "spread_across_methods_in_powers_of_ten": 1.1, "in_ωB97M-V": {"set_by": "the saddle", "ΔH_kJ_per_mol": 81, "log10_of_the_prefactor_of_exp(−ΔH/RT)_per_s": 3.4}}, "300 °C": {"log10_of_the_rate_per_s": {"ωB97M-V": -4.0, "PBE0-D3(BJ)": -3.6, "r²SCAN-D4": -3.4, "ωB97M(2)": -4.2, "CCSD(T)": -4.1}, "spread_across_methods_in_powers_of_ten": 0.9, "in_ωB97M-V": {"set_by": "the saddle", "ΔH_kJ_per_mol": 82, "log10_of_the_prefactor_of_exp(−ΔH/RT)_per_s": 3.5}}, "400 °C": {"log10_of_the_rate_per_s": {"ωB97M-V": -2.8, "PBE0-D3(BJ)": -2.5, "r²SCAN-D4": -2.3, "ωB97M(2)": -3.1, "CCSD(T)": -3.0}, "spread_across_methods_in_powers_of_ten": 0.8, "in_ωB97M-V": {"set_by": "the saddle", "ΔH_kJ_per_mol": 83, "log10_of_the_prefactor_of_exp(−ΔH/RT)_per_s": 3.6}}}, "species": [{"species": "MgCp2", "name": "bis(cyclopentadienyl)magnesium", "formula": "C10H10Mg", "spin": "singlet", "starts_relaxed": {"by the learned potential": 32, "by DFT, until clearly higher": 1}, "in_PBE0-D3(BJ)": {"bonds_to_the_centre": [{"ligand": "Cp", "count": 2, "binds": "by 5 of its 5 possible donor atoms", "distances_Å": {"Mg–C": [2.323, 2.323, 2.323, 2.324, 2.324]}, "sum_of_those_bonds'_orders": 0.31, "ligand's_intrinsic_charge_e": -0.9}], "angles_degrees": {"Cp–Mg–Cp": [180]}, "centre's_charge_e": {"intrinsic": 1.79, "Bader": 1.71}, "dipole_moment_D": 0.01, "highest_filled_level_eV": -6.36, "orbital_gap_eV": 6.09, "zero_point_energy_kJ_per_mol": 439.6, "entropy_at_298_K_J_per_mol_K": 390, "strongest_harmonic_infrared_bands_[cm⁻¹,km/mol]": [[502, 90], [797, 558], [1035, 85], [1154, 8], [3247, 12]], "atoms_Å": "Mg 0.000 0.000 0.000; C 0.705 0.125 -2.211; C 1.065 1.336 -1.575; C -0.123 1.995 -1.184; C -1.218 1.192 -1.578; C -0.707 0.036 -2.212; H 1.387 -0.598 -2.632; H 2.071 1.699 -1.426; H -0.184 2.951 -0.685; H -2.263 1.426 -1.433; H -1.291 -0.767 -2.636; C 0.603 0.013 2.243; C 1.249 -1.086 1.632; C 0.253 -1.985 1.184; C -1.008 -1.440 1.519; C -0.792 -0.205 2.173; H 1.090 0.864 2.696; H 2.316 -1.222 1.536; H 0.426 -2.927 0.686; H -1.968 -1.894 1.321; H -1.558 0.448 2.564"}}, {"species": "NH3", "name": "ammonia", "formula": "H3N", "smiles": "N", "spin": "singlet"}, {"species": "MgCp(NH2)", "name": "amido(cyclopentadienyl)magnesium", "formula": "C5H7MgN", "spin": "singlet", "starts_relaxed": {"by the learned potential": 32, "by DFT, until clearly higher": 1}, "in_PBE0-D3(BJ)": {"bonds_to_the_centre": [{"ligand": "Cp", "count": 1, "binds": "by 5 of its 5 possible donor atoms", "distances_Å": {"Mg–C": [2.309, 2.312, 2.312, 2.313, 2.313]}, "sum_of_those_bonds'_orders": 0.28, "ligand's_intrinsic_charge_e": -0.91}, {"ligand": "NH2", "count": 1, "distances_Å": {"Mg–N": 1.889}, "bond_order": 0.47, "relaxed_force_constant_N_per_m": 269, "ligand's_intrinsic_charge_e": -0.79}], "angles_degrees": {"Cp–Mg–N": [180]}, "centre's_charge_e": {"intrinsic": 1.7, "Bader": 1.7}, "dipole_moment_D": 0.6, "highest_filled_level_eV": -5.94, "orbital_gap_eV": 5.38, "zero_point_energy_kJ_per_mol": 282.3, "entropy_at_298_K_J_per_mol_K": 371, "strongest_harmonic_infrared_bands_[cm⁻¹,km/mol]": [[227, 78], [521, 46], [718, 72], [806, 308], [1033, 51]], "atoms_Å": "Mg 0.000 0.000 0.000; C -0.213 1.073 -2.034; C 0.301 2.009 -1.104; C 1.572 1.553 -0.683; C 1.845 0.337 -1.354; C 0.743 0.041 -2.189; H -1.157 1.147 -2.554; H -0.185 2.919 -0.785; H 2.229 2.058 0.010; H 2.748 -0.249 -1.263; H 0.654 -0.814 -2.843; N -0.813 -0.960 1.409; H -1.796 -1.158 1.514; H -0.342 -1.378 2.196"}}, {"species": "CpH", "name": "cyclopentadiene", "formula": "C5H6", "smiles": "C1=CCC=C1", "spin": "singlet"}], "run_times": ["search over shapes, conformers and spins, with the learned potential OrbMol-v2, 4 runs (4 to 21 atoms): 11 to 80 s each on 4 vCPUs (AMD EPYC, Intel Xeon).", "PBE0-D3(BJ) relaxations and vibrations, in the DFT code (21 atoms): 76 s on 8 vCPUs (AMD EPYC).", "single points in four functionals, with PBE0's charges and bond orders, in the DFT code (21 atoms): 90 s on 8 vCPUs (AMD EPYC).", "PBE0-D3(BJ) relaxations and vibrations, in the DFT code, 3 runs (4 to 14 atoms): 7 to 49 s each on 4 vCPUs (AMD EPYC).", "single points in four functionals, with PBE0's charges and bond orders, in the DFT code, 3 runs (4 to 14 atoms): 15 to 91 s each on 4 vCPUs (AMD EPYC).", "CCSD(T) in a triple-zeta basis, and MP2 in a quadruple-zeta one, in the DFT code (21 atoms): 328 s on 32 vCPUs (AMD EPYC).", "CCSD(T) in a triple-zeta basis, and MP2 in a quadruple-zeta one, in the DFT code (4 atoms): 3 s on 4 vCPUs (AMD EPYC).", "CCSD(T) in a triple-zeta basis, and MP2 in a quadruple-zeta one, in the DFT code (14 atoms): 43 s on 16 vCPUs (AMD EPYC).", "CCSD(T) in a triple-zeta basis, and MP2 in a quadruple-zeta one, in the DFT code (11 atoms): 24 s on 8 vCPUs (AMD EPYC).", "search for the saddle point, with the learned potential OrbMol-v2 (25 atoms): 549 s on 4 vCPUs (AMD EPYC).", "PBE0-D3(BJ) saddle search and vibrations, in the DFT code (25 atoms): 169 s on 16 vCPUs (AMD EPYC).", "single points in four functionals, with PBE0's charges and bond orders, in the DFT code (25 atoms): 67 s on 16 vCPUs (AMD EPYC).", "CCSD(T) in a triple-zeta basis, and MP2 in a quadruple-zeta one, in the DFT code (25 atoms): 32 s on one H100."]}